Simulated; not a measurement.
{"fragment": "CH3CH(C)OH", "formula": "C3H5O", "face": "Co(0001)", "about": "Part of a network of reactions for the thermal atomic layer deposition of Co on itself. The slab was cut from the crystal at rev-vdW-DF2's lattice (a = 2.478, c = 4.003 Å), and is 6.0 Å thick, with its lowest 50% of atoms held. It's a magnet in rev-vdW-DF2, with up to 1.7 μB on an atom, and the learned potentials that proposed its structures take no spin. In rev-vdW-DF2's tests of this slab with Cl, CO and an adatom, a finer k-mesh than the energies' moved an energy of adsorption by up to 0.02 eV (1.2%), a wider cell (where the site was the same) by 0.01 eV (0.7%), and more held layers by 0.02 eV (0.9%), where the percentages are of those energies' mean size. r²SCAN+rVV10 makes the clean slab a stronger magnet than rev-vdW-DF2 does (1.80 μB an atom against 1.67), and can stand apart on it: counted from CH₄ and H₂, it puts a C atom 0.67 eV higher, against at most 0.13 on the pure metals without spin.", "method": "Plane-wave PAW DFT. rev-vdW-DF2 made the structures and vibrations, from starts that learned potentials proposed, and r²SCAN+rVV10, optB88-vdW and RPBE are single points on those structures. optB88-vdW is close kin to rev-vdW-DF2, so their agreement shows little, and RPBE has no dispersion, so it binds large fragments too weakly. A star marks what is adsorbed. Each fragment is alone in its cell on a clean face, where a film that grows is crowded and rough. Energies are electronic, with no zero-point energy unless they say so. The slab is Co64, with its lowest 32 atoms held, in a cell of 0.85 nm² by 22.5 Å, with a dipole correction. Its k-mesh is 2×2 shifted for structures and 3×3 shifted for energies, which are extrapolated from a Gaussian smearing of 0.2 eV. Each energy had a search for lower electronic states. rev-vdW-DF2's also tested for a magnet, and the other methods have spin only where it found one. Free molecules and solids were relaxed in rev-vdW-DF2 too, in cells and meshes of their own, and each method has one cutoff for them and the slab. Atoms count as bonded within 1.22 times the sum of their covalent radii plus 0.1 Å, and hollows of different stacking aren't told apart. Wavenumbers are with the slab held still, so by the reduced mass the stretch of a bond to one of its atoms is too low, by up to about half where that atom is much the lighter.", "search": "The learned potential PET-MAD relaxed 112 starts, which were made by docking it at random sites. It then tried 64 changes to the lowest. Another learned potential relaxed 144 more starts. DFT relaxed 5 of the proposed structures.", "known_errors": ["Against 9 binding energies of H, O and small molecules on Ru, Rh and Ir, derived from measurements, the mean absolute error was 0.33 eV (29% of the mean size) in rev-vdW-DF2, 0.49 (43%) in r²SCAN+rVV10, 0.33 (29%) in optB88-vdW and 0.29 (25%) in RPBE. In rev-vdW-DF2, all of them were too strong. RPBE's error is mostly that of NH₃ and two alkanes, which it binds too weakly or not at all. In rev-vdW-DF2, 7 differences between them of over 0.2 eV (0.61 on average) were 25% off, and 100% had the right sign. So rev-vdW-DF2 missed our pass mark (0.2 eV and 25%, with differences under 50% off and 85% right in sign). Trends between faces are barely tested. No measured case had a halogen, a precursor or a large ligand, or was on Mo or a compound.", "A random 75 early fragments were searched again, about three times as hard and from another seed. In rev-vdW-DF2 that found a state over 0.1 eV lower (3% of a mean formation energy) in 6 of them, by at most 0.8 eV. The larger ones among them had had about 50 to 65 starts on PET-MAD, where later ones have 112."], "first_starts_that_became_something_else_on_PET-MAD": {"CH3C(C)OH* + H*": 5, "CH3CHCH* + O*": 2, "CH3CCH* + H* + O*": 1}, "formation_energy_eV": {"reaction": "3 CH4(g) + H2O(g) → CH3CH(C)OH* + 4.5 H2(g)", "rev-vdW-DF2": 2.62, "r²SCAN+rVV10": 3.26, "optB88-vdW": 2.6, "RPBE": 3.93, "range": "1.33 eV, 43% of their mean size (0.66 eV without RPBE)", "signs": "agree"}, "in_rev-vdW-DF2": {"bonded": "C to 3 Co", "bonds_to_the_slab_Å": {"C1–Co(s)": [1.87, 1.87, 1.88]}, "own_bonds_Å": {"C1–C2": 1.51, "C2–H3": 1.11, "C2–C4": 1.52, "C4–H5": 1.1, "C4–H6": 1.1, "C4–H7": 1.1, "C2–O8": 1.43, "O8–H9": 0.98}, "bader_charge_e": -0.46, "bader_charges_e": {"C1": -0.54, "C2": 0.51, "H3": 0.02, "C4": 0.03, "H5": 0.0, "H6": 0.02, "H7": 0.01, "O8": -1.03, "H9": 0.52}, "work_function_eV": {"clean": 5.21, "with_it": 5.13}, "d_band_centre_of_the_bonded_atoms_when_clean_eV": -1.39, "moment_of_the_cell_μB": {"clean": 106.89, "with_it": 104.9}, "largest_move_of_a_slab_atom_Å": 0.06, "wavenumbers_cm-1": "43 62 84 209 233 239 334 363 436 511 578 856 923 1013 1030 1076 1225 1244 1321 1347 1424 1432 2851 2945 3018 3030 3542", "poses_and_their_eV_above_it_on_the_structures_mesh": [["C to 3 Co", 0.0], ["C to 3 Co", 0.12]], "structure_Å": "C1 0.00 0.00 1.21; C2 -0.13 0.03 2.71; H3 0.08 -0.99 3.08; C4 0.83 1.01 3.38; H5 1.87 0.75 3.14; H6 0.68 0.98 4.47; H7 0.63 2.03 3.02; O8 -1.46 0.42 3.09; H9 -2.09 -0.16 2.61; Co(s) 1.29 -0.73 0.06; Co(s) 0.04 1.46 0.03; Co(s) -1.24 -0.74 0.02"}, "run_times": ["a search for a fragment's poses with the learned potential PET-MAD (73 atoms): 395 s on 16 vCPUs (AMD EPYC).", "relaxations with a learned potential, and not DFT (73 atoms): 23 s on one shared H100.", "rev-vdW-DF2 relaxation of a slab, 6 runs (64 to 73 atoms): 82 to 529 s each on 16 vCPUs (AMD EPYC, Intel Xeon).", "rev-vdW-DF2 single point on a slab, with a search for lower electronic states, 3 runs (64 to 73 atoms): 138 to 294 s each on 16 vCPUs (Intel Xeon).", "r²SCAN+rVV10 single point on a slab, with a search for lower electronic states, 2 runs (64 to 73 atoms): 241 to 348 s each on 16 vCPUs (AMD EPYC, Intel Xeon).", "optB88-vdW single point on a slab, with a search for lower electronic states, 2 runs (64 to 73 atoms): 277 to 307 s each on 16 vCPUs (Intel Xeon).", "RPBE single point on a slab, with a search for lower electronic states, 2 runs (64 to 73 atoms): 124 to 294 s each on 16 vCPUs (AMD EPYC, Intel Xeon).", "rev-vdW-DF2 force constants of an adsorbate by finite differences in the DFT code, 2 runs (73 atoms): 538 to 1,732 s each on 16 vCPUs (AMD EPYC, Intel Xeon)."]}